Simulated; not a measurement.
{"formula": "Pb6Sb6S17", "space_group": "P2_12_12", "property": "Mössbauer parameters", "of": {"nucleus": "121Sb"}, "method": {"name": "r²SCAN", "program": "dft", "known_error": "In our tests its isomer shifts missed 16 measured ones by 0.5 mm/s on average, and its quadrupole couplings missed 83 measured ones of various elements, three of them Sb's, by 10% in the median."}, "notes": ["The parameters are for atoms at rest. Velocities are for the γ ray of 37.13 keV. The coupling is eQVzz, for the ground level's tabulated quadrupole moment Q of −543 mb (Stone, IAEA, INDC(NDS)-0833, 2021). A site's number counts its element's sites in the structure's order.", "The isomer shift is against InSb, from the density at the nucleus by a straight line that is fitted to the measured shifts of 16 sites. In our tests that line put InSb itself at +0.47 mm/s, and not at zero. How well it ranks similar crystals hasn't been tested.", "Spin–orbit coupling is left out, which can move the gradients at and beside Pb and Sb. In our tests it moved some heavy elements' by next to nothing, and Bi's in Bi₂Se₃ by over half."], "caution": "The crystal's structure or ground state is in some doubt; see the notes after the results.", "values": {"sites": {"Sb1": {"isomer_shift_mm_per_s": -5.34, "quadrupole_coupling_mm_per_s": 10.76, "Vzz_1e21_V_per_m2": -24.6, "asymmetry": 0.67, "Vzz_axis": "at 44° to its shortest bond (to S)"}, "Sb2": {"isomer_shift_mm_per_s": -5.39, "quadrupole_coupling_mm_per_s": 9.07, "Vzz_1e21_V_per_m2": -20.7, "asymmetry": 0.31, "Vzz_axis": "at 36° to its shortest bond (to S)"}, "Sb3": {"isomer_shift_mm_per_s": -5.11, "quadrupole_coupling_mm_per_s": 11.32, "Vzz_1e21_V_per_m2": -25.8, "asymmetry": 0.44, "Vzz_axis": "at 29° to its shortest bond (to S)"}}, "mean_isomer_shift_mm_per_s": -5.28}, "structure": {"cell": {"a": 15.634, "b": 23.186, "c": 4.06}, "sites": [["Pb", "4c", 0.0763, 0.1275, -0.0108], ["Pb", "4c", 0.1939, 0.2925, -0.0041], ["Pb", "4c", 0.1969, 0.9628, 0.9911], ["Sb", "4c", 0.0435, 0.7374, 0.4382], ["Sb", "4c", 0.074, 0.4265, 0.4392], ["Sb", "4c", 0.1745, 0.5989, 0.4896], ["S", "2a", 0, 0, 0.7704], ["S", "4c", 0.0309, 0.3447, 1.0289], ["S", "4c", 0.0426, 0.93, 0.4949], ["S", "4c", 0.1015, 0.2211, 0.4962], ["S", "4c", 0.0867, 0.8064, 0.0094], ["S", "4c", 0.1264, 0.4999, 1.0274], ["S", "4c", 0.1874, 0.0523, 0.4834], ["S", "4c", 0.2168, 0.3833, 0.5068], ["S", "4c", 0.2183, 0.6625, 0.016]], "relaxed_in": "r²SCAN", "starting_structure": "a measured one from the Crystallography Open Database"}, "ground_state": {"method": "r²SCAN", "program": "dft", "energy_above_hull_meV_per_atom": 10, "magnetic_order": "none"}, "notes_on_the_results": {"notes": ["By Löwdin's projections, Sb1's valence shell holds 1.84 s and 2.41 p electrons, of which the p orbital along the axis of Vzz holds 0.93 electrons, and the two across it 0.74 each on average; Sb2's valence shell holds 1.84 s and 2.40 p electrons, of which the p orbital along the axis of Vzz holds 0.92 electrons, and the two across it 0.74 each on average; Sb3's valence shell holds 1.83 s and 2.42 p electrons, of which the p orbital along the axis of Vzz holds 0.93 electrons, and the two across it 0.74 each on average. These counts move charge from anions to cations, so they compare only between sites with like neighbours, and to about 0.03 electron. In our tests an imbalance of under 0.2 electron followed the gradient poorly. In a few test crystals an s electron was worth about −19 mm/s of shift, and a p electron +1.", "The remaining notes are on the crystal's structure and ground state.", "Without spin–orbit coupling, a narrow gap in r²SCAN of a compound of Sb, Te, Hg or Tl can be too wide as well as too narrow."]}, "run_times": {"this_property": ["r²SCAN single point with electric field gradients (58 atoms, 28 k-points): 95 s on 16 vCPUs (Intel Xeon).", "r²SCAN single point (58 atoms, 28 k-points): 3.1 min on 16 vCPUs (Intel Xeon).", "Together these used 74 vCPU-minutes."]}}